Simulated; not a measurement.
{"formula": "CoGaBrCl4", "space_group": "P-1", "property": "band gap", "method": {"name": "HSE06, without phonons or spin–orbit coupling", "program": "dft", "known_error": "In our tests on 44 magnetic insulators of 3d metals, HSE06 missed the measured gap, mostly an edge of absorption, by 0.7 eV on average, and was usually too wide."}, "notes": ["Whether the gap is direct is judged in the zone of the magnetic cell, which is twice as large as the crystal's primitive cell and folds its bands.", "Excitations within a partly filled d shell can absorb light far below this gap.", "The remaining notes are on the crystal's structure and ground state.", "r²SCAN+U+rVV10 can choose the wrong magnetic order, or give one to a crystal that really has none.", "With a U, an order of the d orbitals can distort a crystal far more than it really does."], "values": {"band_gap_eV": 3.9, "gap_type": "indirect, but nearly direct", "least_direct_gap_eV": 3.92, "sizes_of_the_largest_moments_within_atomic_spheres_μB": {"Co": 2.61}}, "structure": {"cell": {"a": 6.748, "b": 6.807, "c": 9.732, "alpha": 71.33, "beta": 72.33, "gamma": 62.59}, "sites": [["Co", "2i", 0.0294, 0.4914, 0.1588], ["Ga", "2i", 0.4432, 0.8708, 0.3157], ["Br", "2i", 0.0935, 0.7302, 0.9206], ["Cl", "2i", 0.1827, 0.2649, 0.6788], ["Cl", "2i", 0.2714, 0.7777, 0.5333], ["Cl", "2i", 0.345, 0.2484, 0.2681], ["Cl", "2i", 0.4123, 0.7714, 0.1391]], "relaxed_in": "r²SCAN+U+rVV10 (U = 2.3 eV on Co)", "starting_structure": "a calculated one from the Alexandria database"}, "ground_state": {"method": "r²SCAN+U+rVV10", "program": "dft", "energy_above_hull_meV_per_atom": 50, "band_gap_eV": 2.87, "magnetic_order": "antiferromagnetic"}, "notes_on_the_results": {"notes": ["The remaining notes are on the crystal's structure and ground state.", "The crystal's relaxation began in space group C2/m with 14 atoms in the primitive cell, and didn't keep that symmetry."]}, "run_times": {"this_property": ["HSE06 single point with band energies (28 atoms, 12 k-points, bands at 6 k-points, spin-polarised): 1.8 min on 32 vCPUs (Intel Xeon)."]}}